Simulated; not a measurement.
{"formula": "Cs3Sr2Br4Cl3", "space_group": "Imm2", "property": "band gap", "method": {"name": "HSE06, without phonons or spin–orbit coupling, but for the values that name the coupling", "program": "dft"}, "notes": ["Coordinates of k are in the reciprocal axes of the conventional cell."], "structure": {"cell": {"a": 5.607, "b": 29.138, "c": 5.892}, "sites": [["Cs", "2a", 0, 0, 0], ["Cs", "4d", 0, 0.1797, 0.0435], ["Sr", "4d", 0, 0.4027, 0.0408], ["Br", "4d", 0, 0.3005, 0.0386], ["Br", "4d", 0, 0.4088, 0.5418], ["Cl", "2b", 0, 0.5, 0.0542], ["Cl", "4d", 0, 0.0954, 0.5502]], "relaxed_in": "r²SCAN+rVV10", "starting_structure": "a calculated one from the Alexandria database"}, "values": {"band_gap_eV": 5.67, "gap_type": "indirect", "valence_top_at": "zone-boundary point k = (0.5, 0, 0.5)", "conduction_bottom_at": "Γ", "least_direct_gap_eV": 5.71, "least_direct_gap_at": "Γ", "band_gap_with_spin_orbit_eV": 5.58}, "ground_state": {"method": "r²SCAN+rVV10", "program": "dft", "energy_above_hull_meV_per_atom": 45, "band_gap_eV": 5.06, "magnetic_order": "none"}, "notes_on_the_results": {"notes": ["The gap with spin–orbit coupling is HSE06's, less the 0.09 eV that the coupling takes from the gap in r²SCAN on this structure.", "In r²SCAN the coupling makes the gap direct."], "on_the_method": {"known_error": "In our tests on ten ionic halides to which it gave 4 to 6 eV, HSE06 was 1.1 to 2.6 eV narrower than the measured band gap."}}, "run_times": {"this_property": ["HSE06 single point with band energies (12 atoms, 25 k-points, bands at 5 k-points): 27 s on 16 vCPUs (Intel Xeon).", "r²SCAN single point, 2 runs (12 atoms): 13 s (25 k-points) and 28 s (80 k-points) on 4 vCPUs (Intel Xeon).", "r²SCAN single point with band energies (12 atoms, 25 k-points, bands at 42 k-points): 16 s on 16 vCPUs (Intel Xeon).", "r²SCAN single point with band energies (12 atoms, 25 k-points, bands at 16 k-points): 24 s on 4 vCPUs (Intel Xeon).", "r²SCAN+SOC single point with band energies (12 atoms, 25 k-points, with a search for the band edges over many further k-points): 82 s on 16 vCPUs (Intel Xeon).", "Together these used 38 vCPU-minutes.", "Of these, the runs added for a study of the band edges with spin–orbit coupling (methods run: r²SCAN, r²SCAN+SOC) used 30 vCPU-minutes.", "A calculation may also rest on runs that weren't added for it."]}}